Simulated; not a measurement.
{"formula": "Mg2CdO3", "space_group": "P-3m1", "property": "point defect", "of": {"defect": "interstitial Cd"}, "method": {"name": "r²SCAN supercell at one k-point, searched from several starting structures in PBEsol, relaxed in VASP, given its energies by single points in our DFT code, corrected for its size, and set against HSE06's band edges", "program": "VASP 6.6.1 for the supercells' structures, with our DFT code for their energies, our DFT code for the band edges and the permittivity, and pydefect 0.10.1 for the correction", "known_error": "This sort of defect wasn't checked systematically, but donors' levels deeper than 0.1 eV were 0.4 eV from measured ones on average, and anion vacancies' 0.6 eV; formation energies were 0.5 eV off for Schottky and Frenkel pairs, nearly all in halides, and a like calculation of neutral oxygen vacancies was 0.8 eV off. All those tests but the oxygen vacancies' had VASP's energies for the supercells, and not our DFT code's. The cells weren't relaxed again in our DFT code, which would usually change the energies only slightly."}, "notes": ["Charges from +2 to 0 were calculated, in a supercell of 72 atoms whose images lie 9.9 Å apart. There, at one mean-value k-point, away from Γ, VASP relaxed seven defect structures with PBEsol, and then, with r²SCAN, the best at each charge that the defect held. A relaxation stops, often at its first step in the second functional, once it is predicted to gain under 4 meV more in the first or 8 meV in the second, and that gain is counted. One that runs out of steps may have up to 50 meV left. The size correction (after Kumagai and Oba) uses a static permittivity of 12.3 to 13.3 by axis.", "Only its likeliest places were calculated, so a lower one may have been missed. Only the nearest neighbours are listed, so longer bonds may be left out. HSE06 often makes so wide a gap too narrow, by a few tenths of an eV or, in the widest, by over 2 eV, so levels may lie further from one edge or both than is given, and one just inside the true gap may be missed. The edges' error also passes into the formation energies of charged states, and of those with a shallow or localised carrier.", "The remaining notes are on the crystal's structure and ground state.", "The gap in r²SCAN is typically 20 to 30% too narrow, by our tests."], "caution": "Some of these results are doubtful; see the notes after them.", "values": {"host_band_gap_eV": 3.65, "stable_charges": null, "transition_levels": [{"charges": "+2/+1", "above_valence_band_eV": null, "below_conduction_band_eV": null}], "formation_energy_with_fermi_level_at_valence_band_top_eV": {"+2": 2.21, "+1": null}, "formation_energy_with_fermi_level_in_mid_gap_eV": 5.85, "growth_for_these_energies": {"favours_the_defect": "most", "chemical_potentials_from_elements_at_0_K_eV": {"Cd": 0.0}, "in_equilibrium_with": ["the phases into which the crystal would decompose, in its place", "elemental Cd"]}, "opposite_growth": {"chemical_potentials_from_elements_at_0_K_eV": {"Cd": -1.41}, "in_equilibrium_with": ["the phases into which the crystal would decompose, in its place", "O₂ gas at 1000 K and 1 bar", "solid CdO from the Materials Project"], "adds_to_formation_energy_eV": 1.41}}, "structure": {"cell": {"a": 3.08, "c": 7.702}, "sites": [["Mg", "2d", "1/3", "2/3", 0.344], ["Cd", "1a", 0, 0, 0], ["O", "1b", 0, 0, 0.5], ["O", "2d", "1/3", "2/3", 0.8055]], "relaxed_in": "r²SCAN", "starting_structure": "a calculated one from the Open Quantum Materials Database"}, "ground_state": {"method": "r²SCAN", "program": "our DFT code", "energy_above_hull_meV_per_atom": 53, "magnetic_order": "none"}, "notes_on_the_results": {"notes": ["Aligned by the mean electrostatic potential, HSE06's valence-band top lies 0.80 eV below r²SCAN's, and its conduction-band bottom 0.13 eV above r²SCAN's, whose gap is 2.72 eV with the supercell's settings. Unless it is said below, a deep level stays put while those edges move, so its depth changes by that edge's shift.", "The formation energies and levels are from single points in our DFT code with r²SCAN, at the same k-point, on the structures that VASP relaxed: the perfect cell's and the defect's at charges of +2, +1 and 0. The elements' energies are our DFT code's too, as the chemical potentials are. The structures, the spins, the orbitals that decide which states count and the trapped electron's binding are VASP's. So are r²SCAN's own gap and band edges above.", "The level (+2/+1) isn't settled: at a charge of +1, the search for a trapped electron found only one that has at most a quarter of its orbital on any one atom, and whose depth this method can't give. Whatever that state's energy, the charges +2 and 0 cross 3.25 eV above the valence-band top and 0.39 eV below the conduction-band bottom.", "At a charge of +2, it has 4 O at 2.08 to 2.19 Å, 3 Cd at 2.44 to 2.48 Å and 1 Mg at 2.50 Å, and 2 Cd atoms have moved 0.6 to 0.8 Å away from it. At a charge of 0, it has 4 O at 2.14 to 2.35 Å, 1 Mg at 2.39 Å and 3 Cd at 2.46 Å.", "These energies put the crystal 53 meV per atom above its competing phases of other formulas, so it is taken as level with them, which narrows the chemical potentials' range or fixes them.", "No run was made at a negative charge, since the search stops where PBEsol shows no level of the defect's own for more electrons, so such a state isn't ruled out.", "These further numbers aren't settled. A state at a charge of +1 isn't counted, since a carrier might trap itself more deeply. If it is counted, then by r²SCAN's own states, at +2, +1 and 0, (+2/+1) lies 0.51 eV below the conduction-band bottom, and (+1/0) lies 0.27 eV below the conduction-band bottom. At a charge of +1 the search for a trapped electron found one that is bound by 1.03 eV, but only 13% of it lies on its leading atom. The distortion that traps the electron costs 0.64 eV, so that its light would peak at 1.98 eV.", "Whether a charge more negative than +1 is stable isn't known, since that turns on an energy that this method can't give.", "These numbers aren't settled, and are only for information. The charges that came out stable are +2 and 0. With the Fermi level at the valence-band top, the formation energy came out at 5.74 eV or less at a charge of +1 and 8.71 eV at 0. A bound isn't a run's energy, but that of the next charge with a weakly bound carrier added. Counted from the valence-band top, the runs put the level (+2/0) at 3.25 eV.", "O₂ is taken as no richer than at 1000 K and 1 bar, and all else is at 0 K. No growth is in equilibrium with so unstable a crystal. Its own atoms' chemical potentials are on average 0.05 eV higher than those that are used, and one element's may be many times that, which would shift the formation energies, but not the levels."]}, "run_times": {"this_property": ["Our DFT code, r²SCAN single point (6 atoms, 144 k-points): 4 s on 4 vCPUs (Intel Xeon 6975P-C).", "Our DFT code, HSE06 single point with band energies (6 atoms, 144 k-points, bands at 3 k-points): 22 s on 16 vCPUs (Intel Xeon).", "Our DFT code, r²SCAN single point with band energies (6 atoms, 400 k-points, bands at 4 k-points): 8 s on 4 vCPUs (Intel Xeon).", "Our DFT code, r²SCAN DFPT Γ-point phonons, permittivity and Born charges with their ground state (6 atoms, 243 k-points, further k-points of its own for the field's response): 14 s on 16 vCPUs (AMD EPYC).", "pydefect, finite-size charge corrections, 11 runs: 2 to 3 s each on 4 vCPUs, summing to 28 s.", "Our DFT code, r²SCAN single point, 4 runs (1 k-point): from 22 s (72 atoms) to 2.0 min (73 atoms, spin-polarised, charged cell) on 4 vCPUs (Intel Xeon), summing to 4.3 min.", "Its runs, timed or not, include those on the perfect crystal, and any on an element, but not those behind its hull of competing phases."]}}